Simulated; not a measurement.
{"formula": "Na2H2Te", "space_group": "C2/c", "property": "Bader charges", "method": {"name": "r²SCAN, with Bader's analysis of the density", "program": "our DFT code", "known_error": "In our tests on over 100 crystals, our DFT code's and VASP's mean charges of an element differed by 0.01 e in the median, and by about 0.3 e at most, in perchlorates, where our DFT code's match a calculation with all the electrons."}, "notes": ["A Bader charge is not an oxidation state: in a salt it's usually smaller, and in an alloy it also counts how the atoms share the space.", "Our own script averages the atoms' charges, and gives any maximum of the density on a bond between two like atoms of a non-metal or metalloid to those atoms.", "The values leave out spin–orbit coupling.", "The remaining notes are on the crystal's structure and ground state.", "The gap in r²SCAN is typically 20 to 30% too narrow, by our tests.", "With spin–orbit coupling a gap in r²SCAN is usually too narrow, so it needn't be nearer the real one than the gap without."], "structure": {"cell": {"a": 9.122, "b": 5.184, "c": 9.042, "beta": 110.47}, "sites": [["Na", "8f", 0.1262, 0.2382, 0.1262], ["H", "8f", 0.2212, 0.3004, 0.4779], ["Te", "4e", 0, 0.735, 0.25]], "relaxed_in": "r²SCAN", "starting_structure": "a calculated one from the Alexandria database"}, "values": {"mean_charges_e": {"Na": 0.84, "H": -0.05, "Te": -1.57}, "mean_basin_volumes_Å3": {"Na": 10.9, "H": 8.7, "Te": 61.0}}, "ground_state": {"method": "r²SCAN", "program": "our DFT code", "energy_above_hull_meV_per_atom": 23, "magnetic_order": "none"}, "run_times": {"this_property": ["Our DFT code, r²SCAN single point with Bader charges (10 atoms, 192 k-points): 11 s on 4 vCPUs (Intel Xeon)."]}}